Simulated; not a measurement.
{"property": "hyperfine couplings of a paramagnetic defect, as ESR and ENDOR would see them", "host": "β-Ga₂O₃", "formula": "Ga2O3", "defect": "Au on a site of Ga", "symbol": "Au_Ga", "charge": 1, "spin_S": "1/2", "lies_on": "site 2 of Ga's 2 kinds (6 O at a mean 2.00 Å in the crystal)", "method": "Every coupling is calculated by DFT, and not measured, in the plane-wave PAW program VASP 6.6.1 (a patched build), with the tensors as in Szász, Hornos, Marsman and Gali (Phys. Rev. B 88, 075202). Each is under its method's name: the screened hybrid HSE06; DD-PBE0, an unscreened hybrid with a share of 1/ε∞ = 0.265 of exact exchange (with ε∞ from r²SCAN in our DFT code); the meta-GGA r²SCAN; or the GGA PBEsol. With less exact exchange a trapped carrier tends to spread further. The cell has 170 sites, on r²SCAN's lattice from our DFT code, with the Γ point alone, a cutoff of 405 eV and the PAW files Au, Ga_d_GW and O. The starting structure and the spin came from an earlier search over sites, shapes and spins, in r²SCAN and HSE06 in our DFT code. HSE06 relaxed it at that spin, aiming at forces under 0.05 eV/Å. Each method was then made self-consistent at that one structure and spin, from HSE06's orbitals. The contact term includes VASP's perturbative term for the core's polarisation at Au and O, which VASP finds with a GGA's potential in every method. It leaves out the frozen core's polarisation at Ga. No quadrupole coupling is given for Au, as the field gradient there depends too much on the PAW file or on spin–orbit coupling. The calculation is scalar-relativistic, with no spin–orbit coupling, and so has no g shift and no orbital term. It has no vibrations either. Nuclear spins, moments and abundances are from EasySpin's table, after Stone (IAEA INDC(NDS)-0658 and 0650).", "lab_check": "For transition-metal guests' own nuclei, the method missed its check against 28 measured couplings: HSE06's median error in a coupling's size was 39%, with 8 within 30%. DD-PBE0's was 39%, r²SCAN's 51% and PBEsol's 48%. Even the 16 d³ and d⁵ ions of V to Fe, which have little orbital moment, were all too small in size in HSE06, by 30 to 57%. The 5 d⁷ and d⁸ ions of Co, Ni and Cu, whose orbital term is left out, were all too large, by 15 to 216%. For nuclei other than transition-metal guests' own, the method passed its check against 73 measured couplings of 45 centres: HSE06's median error in a coupling's size was 7%, with 65 within 30%. DD-PBE0's was 7%, r²SCAN's 10% and PBEsol's 19%. HSE06's median error in 16 measured quadrupole couplings' sizes was 8%, and 58 of 71 centres had the point group of their source's model. Signs weren't checked, and many of the measured values were read from abstracts or from others' tables. Another 8 measured centres have no finished calculation.", "known_error": "In tests in HSE06 on a few centres, the largest coupling of the atom with the most spin changed by up to 7% in a cell twice as large (5 centres, in SiC, AlN, Si₃N₄ and HfO₂), by up to 3% with a higher cutoff and finer grids (9 centres), and by under 1% when relaxed further (10). In the first two of those tests, weaker couplings changed by up to 11% and 6%. All of those were at the Γ point. For five more centres in smaller cells of InGaZnO₄, In₂O₃ and ZnO, three of them at a mean-value point, the higher cutoff and finer grids changed none by over 4%. In narrower gaps the spin reaches further, and the errors are larger: for Se⁺ in Si, in PBEsol, 512 sites on a mesh changed the nearest Si's coupling by about 20%, and a weaker one by over a factor of two. Each PAW file was tested on a few small radicals or free ions, against all-electron X2C in PySCF in the same functional, with the coupling's operator by our own code. Each isotope below has VASP's error in a for the worst test with s-like spin, and for the worst with pure p or d spin, whose a comes from polarisation alone, where there was such a test. Those errors are percentages of the all-electron HSE06 value, and a positive one lies on the side away from zero. With p or d spin, much of r²SCAN's and PBEsol's difference from HSE06 in a is this error in the core's treatment, so b and the atoms' spins compare the functionals more fairly. The field gradients weren't tested in that way. Quadrupole couplings of B, Zn, Ga, Ge and In may be somewhat off. Searching 47 defects again, with three times the random moves, found a state that was over 0.1 eV lower at 5 of their 154 stable charges (3%), all in oxides.", "definitions": "Couplings are for H = S·A·I, with the state's whole spin S, and include the sign of the isotope's magnetic moment. The isotropic part a is the contact term. The axial part b is half of the dipolar principal value of largest size, so an axial tensor has a + 2b along its axis and a − b across it. At g = 2, 28.0 MHz splits a line by 1 mT. Vzz is the electric field gradient's principal value of largest size, and η is |Vxx − Vyy|/|Vzz|. In the methods other than HSE06, b and Vzz are from the principal values whose axes lie nearest to HSE06's. An atom's spin is the net spin, in electrons, of all the space that is nearer to it than to any other atom, so a vacancy's is shared among its neighbours. The parts by angular momentum are those within its PAW sphere, which misses much of a diffuse orbital and can take in some of a neighbour's. Places are in Å from the defect's middle. They and the axes are in the Cartesian frame of the primitive cell below. A small v is a vacancy.", "notes": ["Spin lies in the d shell of Au. Except in high-spin d⁵ and octahedral d³, the missing orbital term can change its couplings by up to a factor of three, or even their sign."], "structure_in_HSE06": {"in_words": "One Au lies on a 6-fold site of Ga, with 6 O at 1.99 to 2.25 Å.", "atoms_as_element_x_y_z_spin": ["Au 0.00 0.00 0.00 0.39", "O -1.93 0.00 -0.45 0.01", "O 1.90 -0.01 0.60 0.02", "O 0.33 -1.56 -1.20 0.03", "O -0.16 1.52 1.33 0.03", "O 0.45 1.70 -1.30 0.29", "O -0.14 -1.70 1.46 0.19"]}, "spin_on_all_atoms_by_element": {"HSE06": {"Au": 0.39, "Ga": 0.0, "O": 0.61}, "DD-PBE0": {"Au": 0.4, "Ga": 0.0, "O": 0.6}, "r²SCAN": {"Au": 0.39, "Ga": 0.0, "O": 0.61}, "PBEsol": {"Au": 0.37, "Ga": 0.01, "O": 0.62}}, "isotopes": {"¹⁹⁷Au": {"I": "3/2", "γ/2π_MHz/T": 0.741, "Q_barn": 0.547, "natural_abundance_percent": 100.0, "tests_on_radicals": {"with pure d spin": {"all_electron_a_in_HSE06_MHz": -179, "VASP's_error_percent": {"HSE06": -9, "PBEsol": 14}}, "with s-like spin": {"all_electron_a_in_HSE06_MHz": 2786, "VASP's_error_percent": {"HSE06": 5, "r²SCAN": 8, "PBEsol": 12}}, "VASP's_error_in_b_in_HSE06_percent": 25}}, "¹⁷O": {"I": "5/2", "γ/2π_MHz/T": -5.774, "Q_barn": -0.0256, "natural_abundance_percent": 0.038, "tests_on_radicals": {"with s-like spin": {"all_electron_a_in_HSE06_MHz": -275, "VASP's_error_percent": {"HSE06": 3, "r²SCAN": 15, "PBEsol": 6}}, "with pure p spin": {"all_electron_a_in_HSE06_MHz": -58.8, "VASP's_error_percent": {"HSE06": 5, "r²SCAN": 69, "PBEsol": 19}}, "VASP's_error_in_b_in_HSE06_percent": 2}}, "⁶⁹Ga": {"I": "3/2", "γ/2π_MHz/T": 10.248, "Q_barn": 0.171, "natural_abundance_percent": 60.108, "tests_on_radicals": {"with s-like spin": {"all_electron_a_in_HSE06_MHz": 1783, "VASP's_error_percent": {"HSE06": -1, "r²SCAN": -3, "PBEsol": 0}}, "with pure p spin": {"all_electron_a_in_HSE06_MHz": -310, "VASP's_error_percent": {"HSE06": 22, "r²SCAN": 31, "PBEsol": 5}}, "VASP's_error_in_b_in_HSE06_percent": -2}}}, "about_the_shells": "No symmetry was imposed on the runs. The approximate point group has those of the crystal's operations that keep the nearby atoms within 0.07 Å (0.2 Å in a flexible network, if its bonds match), and the main spins and their couplings within 15%, in HSE06 or on a mesh if one was run. Spins and tensors are averaged over it, since the supercell and its k-point often have less symmetry than the defect. Where they split like nuclei by more than that, the group found is too low. A shell is the nuclei of one element that lie about as far from the defect's middle and whose principal values match within about 5% of the largest, by symmetry or by chance. Its values are their mean, and its place, neighbours and axis are those of one of them. Only the defect's own atoms, those with the most spin and the most strongly coupled are given, and none that lies nearly as close to the defect's image in the next cell. The values are for one frozen structure, whose spin can be gathered on fewer atoms than ESR finds. A real centre that hops or tunnels between like distortions shows their average, and one on another of the host's sites may differ.", "approximate_point_group": "C1", "shells": [{"nucleus": "¹⁹⁷Au", "count": 1, "role": "the defect's own and the one with the most spin in HSE06", "place_Å": "0.00 0.00 0.00", "neighbours": "6 O at 1.99 to 2.25 Å", "spin_on_each_atom": {"HSE06": 0.392, "DD-PBE0": 0.395, "r²SCAN": 0.389, "PBEsol": 0.371}, "spin_in_its_sphere_in_HSE06": {"s": -0.003, "p": -0.011, "d": 0.395}, "isotropic_a_MHz": {"HSE06": -74.9, "DD-PBE0": -77.2, "r²SCAN": -52.7, "PBEsol": -31.0}, "core's_part_of_a_in_HSE06_MHz": -72.8, "axial_b_MHz": {"HSE06": 18.0, "DD-PBE0": 18.1, "r²SCAN": 17.4, "PBEsol": 17.3}, "principal_values_in_HSE06_MHz": [-95.5, -90.2, -38.9], "axis_of_b_in_HSE06": "0.16 0.72 -0.67"}, {"nucleus": "¹⁷O", "count": 1, "place_Å": "0.45 1.70 -1.30", "from_the_nearest_atom_with_the_most_spin_Å": 2.18, "neighbours": "2 Ga at 1.84 to 1.93 Å and 1 Au at 2.18 Å", "spin_on_each_atom": {"HSE06": 0.286, "DD-PBE0": 0.286, "r²SCAN": 0.273, "PBEsol": 0.261}, "spin_in_its_sphere_in_HSE06": {"s": 0.013, "p": 0.248}, "isotropic_a_MHz": {"HSE06": -91.4, "DD-PBE0": -92.4, "r²SCAN": -102, "PBEsol": -75.1}, "core's_part_of_a_in_HSE06_MHz": 40.4, "axial_b_MHz": {"HSE06": -47.7, "DD-PBE0": -48.0, "r²SCAN": -45.0, "PBEsol": -41.3}, "principal_values_in_HSE06_MHz": [-187, -43.8, -43.5], "axis_of_b_in_HSE06": "0.30 0.82 -0.48", "quadrupole_coupling_eQVzz/h_MHz": {"HSE06": 6.58, "DD-PBE0": 6.58, "r²SCAN": 6.26, "PBEsol": 6.19}, "η_in_HSE06": 0.5}, {"nucleus": "¹⁷O", "count": 1, "place_Å": "-0.14 -1.70 1.46", "from_the_nearest_atom_with_the_most_spin_Å": 2.25, "neighbours": "3 Ga at 1.87 to 2.05 Å and 1 Au at 2.25 Å", "spin_on_each_atom": {"HSE06": 0.19, "DD-PBE0": 0.189, "r²SCAN": 0.195, "PBEsol": 0.196}, "spin_in_its_sphere_in_HSE06": {"s": 0.01, "p": 0.165}, "isotropic_a_MHz": {"HSE06": -76.0, "DD-PBE0": -76.7, "r²SCAN": -83.1, "PBEsol": -65.0}, "core's_part_of_a_in_HSE06_MHz": 27.4, "axial_b_MHz": {"HSE06": -32.3, "DD-PBE0": -32.2, "r²SCAN": -32.5, "PBEsol": -31.3}, "principal_values_in_HSE06_MHz": [-141, -43.8, -43.6], "axis_of_b_in_HSE06": "-0.07 0.80 -0.59", "quadrupole_coupling_eQVzz/h_MHz": {"HSE06": -1.98, "DD-PBE0": -1.97, "r²SCAN": -1.9, "PBEsol": -1.92}, "η_in_HSE06": 0.7}, {"nucleus": "⁶⁹Ga", "count": 1, "place_Å": "0.02 3.13 -0.08", "from_the_nearest_atom_with_the_most_spin_Å": 3.13, "neighbours": "6 O at 1.91 to 2.15 Å", "spin_on_each_atom": {"HSE06": -0.001, "DD-PBE0": -0.001, "r²SCAN": -0.001, "PBEsol": 0.0}, "spin_in_its_sphere_in_HSE06": {"s": -0.002, "p": -0.001, "d": 0.001}, "isotropic_a_MHz": {"HSE06": -37.1, "DD-PBE0": -37.3, "r²SCAN": -36.9, "PBEsol": -29.7}, "axial_b_MHz": {"HSE06": 0.78, "DD-PBE0": 0.77, "r²SCAN": 0.83, "PBEsol": 1.07}, "principal_values_in_HSE06_MHz": [-38.2, -37.6, -35.5], "axis_of_b_in_HSE06": "-0.34 0.08 0.94", "quadrupole_coupling_eQVzz/h_MHz": {"HSE06": 9.19, "DD-PBE0": 9.25, "r²SCAN": 8.96, "PBEsol": 8.88}, "η_in_HSE06": 0.52}, {"nucleus": "¹⁷O", "count": 1, "place_Å": "0.33 -1.56 -1.20", "from_the_nearest_atom_with_the_most_spin_Å": 2.0, "neighbours": "2 Ga at 1.87 to 2.00 Å and 1 Au at 2.00 Å", "spin_on_each_atom": {"HSE06": 0.032, "DD-PBE0": 0.032, "r²SCAN": 0.031, "PBEsol": 0.032}, "spin_in_its_sphere_in_HSE06": {"s": 0.002, "p": 0.028}, "isotropic_a_MHz": {"HSE06": -12.6, "DD-PBE0": -12.7, "r²SCAN": -14.8, "PBEsol": -12.3}, "core's_part_of_a_in_HSE06_MHz": 4.53, "axial_b_MHz": {"HSE06": -6.12, "DD-PBE0": -6.14, "r²SCAN": -5.84, "PBEsol": -5.67}, "principal_values_in_HSE06_MHz": [-24.9, -6.66, -6.38], "axis_of_b_in_HSE06": "-0.18 0.89 0.42", "quadrupole_coupling_eQVzz/h_MHz": {"HSE06": 8.41, "DD-PBE0": 8.4, "r²SCAN": 8.18, "PBEsol": 8.09}, "η_in_HSE06": 0.96}, {"nucleus": "⁶⁹Ga", "count": 1, "place_Å": "-0.11 1.55 -3.05", "from_the_nearest_atom_with_the_most_spin_Å": 3.42, "neighbours": "4 O at 1.83 to 1.85 Å", "spin_on_each_atom": {"HSE06": 0.002, "DD-PBE0": 0.002, "r²SCAN": 0.002, "PBEsol": 0.004}, "spin_in_its_sphere_in_HSE06": {"s": -0.001, "d": 0.003}, "isotropic_a_MHz": {"HSE06": -21.6, "DD-PBE0": -22.1, "r²SCAN": -19.8, "PBEsol": -7.93}, "axial_b_MHz": {"HSE06": 2.74, "DD-PBE0": 2.72, "r²SCAN": 2.88, "PBEsol": 3.1}, "principal_values_in_HSE06_MHz": [-24.6, -24.1, -16.2], "axis_of_b_in_HSE06": "0.56 0.56 0.61", "quadrupole_coupling_eQVzz/h_MHz": {"HSE06": 12.2, "DD-PBE0": 12.2, "r²SCAN": 12.1, "PBEsol": 12.3}, "η_in_HSE06": 0.65}, {"nucleus": "¹⁷O", "count": 1, "place_Å": "-0.16 1.52 1.33", "from_the_nearest_atom_with_the_most_spin_Å": 2.03, "neighbours": "3 Ga at 1.92 to 2.15 Å and 1 Au at 2.03 Å", "spin_on_each_atom": {"HSE06": 0.028, "DD-PBE0": 0.028, "r²SCAN": 0.028, "PBEsol": 0.029}, "spin_in_its_sphere_in_HSE06": {"s": 0.002, "p": 0.025}, "isotropic_a_MHz": {"HSE06": -12.9, "DD-PBE0": -13.0, "r²SCAN": -14.8, "PBEsol": -12.8}, "core's_part_of_a_in_HSE06_MHz": 4.1, "axial_b_MHz": {"HSE06": -5.54, "DD-PBE0": -5.55, "r²SCAN": -5.37, "PBEsol": -5.31}, "principal_values_in_HSE06_MHz": [-24.0, -7.5, -7.3], "axis_of_b_in_HSE06": "0.01 0.78 0.63", "quadrupole_coupling_eQVzz/h_MHz": {"HSE06": -5.87, "DD-PBE0": -5.87, "r²SCAN": -5.7, "PBEsol": -5.46}, "η_in_HSE06": 0.43}, {"nucleus": "⁶⁹Ga", "count": 1, "place_Å": "1.75 -1.60 2.11", "from_the_nearest_atom_with_the_most_spin_Å": 3.17, "neighbours": "6 O at 1.91 to 2.19 Å", "spin_on_each_atom": {"HSE06": -0.002, "DD-PBE0": -0.002, "r²SCAN": -0.002, "PBEsol": -0.001}, "spin_in_its_sphere_in_HSE06": {"s": -0.001, "p": -0.001}, "isotropic_a_MHz": {"HSE06": -21.7, "DD-PBE0": -21.7, "r²SCAN": -23.2, "PBEsol": -20.7}, "axial_b_MHz": {"HSE06": 0.27, "DD-PBE0": 0.27, "r²SCAN": 0.31, "PBEsol": 0.34}, "principal_values_in_HSE06_MHz": [-22.0, -22.0, -21.2], "axis_of_b_in_HSE06": "0.29 0.77 -0.56", "quadrupole_coupling_eQVzz/h_MHz": {"HSE06": 16.9, "DD-PBE0": 17.0, "r²SCAN": 16.3, "PBEsol": 16.1}, "η_in_HSE06": 0.28}], "agreement_between_methods": {"about": "Each is against HSE06. The overlap is 1 − Σ|s − s′|/Σ(|s| + |s′|) over all atoms, and is 1 where their spins are the same. The counts and the mean are over the shells above that have a principal value of 5 MHz or more in HSE06, and the mean is of the changes' sizes, in the principal value whose axis lies nearest to that of HSE06's largest. DD-PBE0 has nearly HSE06's share of exact exchange in this host, so their agreement is little test.", "DD-PBE0": {"overlap_of_the_atoms'_spins": 1.0, "shells_with_the_same_sign_of_a": "8 of 8", "same_strongest_shell": true, "mean_change_in_the_largest_principal_value_percent": 1}, "r²SCAN": {"overlap_of_the_atoms'_spins": 0.98, "shells_with_the_same_sign_of_a": "8 of 8", "same_strongest_shell": true, "mean_change_in_the_largest_principal_value_percent": 7}, "PBEsol": {"overlap_of_the_atoms'_spins": 0.95, "shells_with_the_same_sign_of_a": "8 of 8", "same_strongest_shell": true, "mean_change_in_the_largest_principal_value_percent": 19}}, "host_crystal": {"space_group": "C2/m", "primitive_cell_Å": ["0.0000 3.0398 0.0000", "-1.3888 0.0000 5.6410", "6.1283 -1.5199 0.0022"], "supercell_matrix": [[-2, -2, -1], [-4, 1, 0], [1, -1, -2]], "nearest_image_Å": 12.6}, "run_times": ["a rough start in PBEsol or PBEsol+U, an HSE06 relaxation, and the couplings in HSE06 and then in the three other methods, in VASP (170 atoms): 9,434 s on 32 vCPUs (AMD EPYC)."]}